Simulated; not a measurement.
{"material": "Fm-3m NiSi₂(111) on P6₃/mmc Cr₂AlC(0001)", "family": "joints between two conductors", "design": {"substrate": "Cr2AlC", "film": "NiSi2", "fit": 1}, "method": "One abrupt interface between two stoichiometric slabs in vacuum, at 0 K, with the film strained to the substrate. Indices are on the axes of each space group's standard setting. Each crystal was relaxed beforehand in r²SCAN+rVV10 in VASP. The learned potential PET-MAD ranked its faces and endings, and with D3 chose the arrangement, and but for magnetic metals and some other magnets set the film's thinning and inner displacements and each slab's far face, which DFT holds as they are. r²SCAN+rVV10 in our DFT code (PAW, 480 eV, dipole correction) relaxed up to 6 Å on each side of the interface, and the same atoms of each slab alone, for up to three pairs of endings. The values are those of the pair with the highest work of separation less the cost of its two cuts, which is the potential's less what the bare slabs gain in DFT.", "check_against_measurements": {"summary": "The works were compared with published values for 30 pairs. The 6 pairs of solid elements, whose values rest on estimated surface energies, were 0.27 J/m² off (root mean square), but the 24 of a metal on a carbide, nitride or boride, mostly measured as liquid drops and then raised by 28% (the median by which the solid metals' calculated surface energies exceed their liquids' measured surface tensions), were 1.3 J/m² too high on average, and their differences hardly beat predicting none (1.15 against 1.26 J/m²). The work functions of 41 faces, nearly all of elements, were 0.31 eV off, and 0.11 eV too low on average. Works between other compounds, and the distance, are unchecked. About a fifth of the library was added after this comparison: most of its magnets, ordered alloys and semimetals, every crystal of over 24 atoms, and those with Pr, Nd or a noble gas.", "properties": {"work of separation": {"bar": "missed, with an error in a change of 1.18 J/m², against a bar of 0.45 and 1.44 for predicting no change", "least_change_taken_as_resolved": "1.45 J/m²"}, "contact potential": {"bar": "missed, with an error in a change of 0.41 eV, against a bar of 0.30 and 0.82 for predicting no change", "least_change_taken_as_resolved": "0.45 eV"}}}, "warnings": ["Cr₂AlC is taken to have no magnetic order, and so has no spin here, whether or not r²SCAN would give it a moment.", "Nothing tests how far the two crystals would react in time, or whether this interface could be grown. Other faces, endings or oxygen contents can give very different values."], "substrate": {"formula": "Cr2AlC", "space_group": "P6_3/mmc", "lattice_lengths_A": [2.824, 2.824, 12.603], "face": "(0001)", "cells_in_the_ending": 1, "outer_planes_before_relaxing": "Cr, C at 1.1 Å, Cr at 2.1 Å", "on_the_relaxed_bare_face": "each element's outermost atom lies at a depth of 0.0 Å for Cr, 1.0 Å for C and 4.2 Å for Al", "bare_work_function_eV": 4.72}, "film": {"formula": "NiSi2", "space_group": "Fm-3m", "lattice_lengths_A": [5.375, 5.375, 5.375], "face": "(111)", "cells_in_the_ending": 1, "outer_planes_before_relaxing": "Si, Ni at 0.8 Å, Si at 1.6 Å", "on_the_relaxed_bare_face": "each element's outermost atom lies at a depth of 0.0 Å for Si and 0.7 Å for Ni", "note": "The lattice lengths are the unstrained crystal's, and the bare levels the strained film's.", "bare_work_function_eV": 4.55}, "fit": "4 cells of NiSi₂(111) on 7 of Cr₂AlC(0001), with [1-10] along [5-4-10], in 48.4 Å² and 104 atoms; the film is strained by −1.7% and −1.7% in the plane and +1.4% along its normal", "values": {"work_of_separation_J_per_m2": 4.1, "shortest_distance_across_A": 2.27, "contact_potential_eV": -0.17}, "standard_errors": {}, "definitions": {"work_of_separation_J_per_m2": "The energy to part the interface into two relaxed slabs, with the film still strained.", "shortest_distance_across_A": "The shortest distance between an atom of the substrate and one of the film.", "contact_potential_eV": "The film's work function less the substrate's, on the bare faces that join."}, "search": ["the learned potential PET-MAD, with D3's dispersion, relaxed 32 placings of 2 pairs of endings, and has a work of separation of 4.23 J/m² for this one", "Cr₂AlC ends, before relaxing and in one cell of its face, in Cr, C at 1.1 Å, Cr at 2.1 Å", "NiSi₂ ends, before relaxing and in one cell of its face, in Si, Ni at 0.8 Å, Si at 1.6 Å"], "other_endings": [], "bonding": "shortest distance across 2.27 Å (Si–Cr, the film's atom first); contacts within 1.17 times their covalent radii and 0.7 Å of both atoms' shortest: Si–Cr 24.8 per nm² at 2.27–2.79 Å, Ni–Cr 8.3 per nm² at 2.79–2.95 Å", "structure": {"cell_A": [[-1.412, 7.338, 0.0], [-5.648, -4.892, 0.0], [0.0, 0.0, 38.4]], "symbols": "Al Cr C Cr Al Cr C Cr Al Cr C Cr Al Cr C Cr Al Cr C Cr Al Cr C Cr Al Cr C Cr Al Cr C Cr Al Cr C Cr Al Cr C Cr Al Cr C Cr Al Cr C Cr Al Cr C Cr Al Cr C Cr Si Ni Si Si Ni Si Si Ni Si Si Ni Si Si Ni Si Si Ni Si Si Ni Si Si Ni Si Si Ni Si Si Ni Si Si Ni Si Si Ni Si Si Ni Si Si Ni Si Si Ni Si Si Ni Si", "substrate_atoms": 56, "positions_from_the_learned_potential_A": [[-4.24, -0.81, 7.46], [-2.82, -1.63, 9.63], [-4.24, -2.44, 10.69], [-4.24, -0.81, 11.77], [-2.83, -1.63, 13.86], [-4.19, -0.84, 15.99], [-4.25, -2.42, 17.1], [-2.82, -1.63, 18.26], [-5.65, 1.64, 7.46], [-4.24, 0.82, 9.63], [-5.65, 0.0, 10.69], [-5.65, 1.63, 11.77], [-4.23, 0.81, 13.86], [-5.65, 1.63, 15.92], [-5.62, -0.0, 16.99], [-4.21, 0.84, 18.03], [-2.83, 1.64, 7.46], [-1.41, 0.82, 9.63], [-2.82, 0.0, 10.69], [-2.82, 1.63, 11.77], [-1.41, 0.81, 13.87], [-2.81, 1.61, 15.97], [-2.79, -0.01, 17.1], [-1.32, 0.82, 18.13], [-4.24, 4.08, 7.46], [-2.82, 3.26, 9.63], [-4.24, 2.45, 10.69], [-4.24, 4.08, 11.77], [-2.83, 3.26, 13.87], [-4.24, 4.12, 15.99], [-4.25, 2.47, 16.99], [-2.86, 3.18, 18.13], [-5.65, -3.26, 7.46], [-5.65, 3.26, 9.63], [-5.65, -4.89, 10.69], [-5.65, -3.26, 11.77], [-5.65, 3.27, 13.86], [-5.64, -3.24, 15.97], [-1.43, 7.3, 16.99], [-5.68, 3.26, 18.03], [-1.42, 4.08, 7.46], [-5.65, -1.63, 9.63], [-1.41, 2.45, 10.69], [-1.41, 4.08, 11.77], [-5.65, -1.62, 13.87], [-1.43, 4.07, 15.97], [-1.41, 2.44, 17.01], [-5.7, -1.57, 18.13], [-1.42, -0.81, 7.46], [-1.41, 5.71, 9.63], [-2.82, 4.9, 10.69], [-1.41, -0.81, 11.77], [-1.43, 5.7, 13.86], [-1.45, -0.85, 15.99], [-2.85, 4.86, 17.11], [-1.4, 5.67, 18.03], [-2.11, 0.41, 30.94], [-2.82, -1.63, 30.16], [-2.11, 6.11, 29.41], [-2.82, -1.63, 27.87], [-2.11, 6.11, 27.04], [-2.11, 0.4, 26.26], [-2.11, 6.11, 24.72], [-2.11, 0.42, 23.95], [-2.82, -1.63, 23.23], [-2.1, 0.44, 21.61], [-2.82, -1.63, 21.02], [-2.28, 6.21, 20.04], [-2.82, 4.07, 30.94], [-3.52, 2.03, 30.16], [-1.4, 2.44, 29.41], [-3.52, 2.04, 27.87], [-1.4, 2.44, 27.04], [-2.82, 4.07, 26.26], [-1.41, 2.44, 24.74], [-2.81, 4.06, 23.95], [-3.53, 2.03, 23.09], [-2.81, 4.05, 21.61], [-3.52, 2.0, 20.76], [-1.41, 2.45, 20.0], [-4.93, -2.04, 30.94], [-5.64, -4.08, 30.16], [-4.93, 3.67, 29.41], [-5.64, -4.08, 27.87], [-4.94, 3.67, 27.04], [-4.93, -2.04, 26.26], [-4.94, 3.66, 24.72], [-4.96, -2.04, 23.95], [-5.64, -4.08, 23.09], [-4.98, -2.03, 21.61], [-5.62, -4.05, 20.76], [-4.78, 3.77, 20.04], [-5.64, 1.63, 30.94], [-6.35, -0.41, 30.16], [-4.23, -0.0, 29.41], [-6.35, -0.41, 27.87], [-4.23, -0.0, 27.04], [-5.64, 1.63, 26.26], [-4.23, 0.0, 24.72], [-5.65, 1.63, 23.92], [-6.36, -0.4, 23.09], [-5.65, 1.63, 21.54], [-6.39, -0.39, 20.76], [-4.23, -0.19, 20.04]], "relaxed_positions_A": [[-4.24, -0.81, 7.46], [-2.82, -1.63, 9.63], [-4.24, -2.44, 10.69], [-4.24, -0.81, 11.77], [-2.82, -1.63, 13.85], [-4.19, -0.83, 15.96], [-4.25, -2.42, 17.08], [-2.82, -1.63, 18.22], [-5.65, 1.64, 7.46], [-4.24, 0.82, 9.63], [-5.65, 0.0, 10.69], [-5.65, 1.63, 11.77], [-4.22, 0.81, 13.85], [-5.65, 1.64, 15.9], [-5.6, 0.01, 16.95], [-4.22, 0.86, 18.0], [-2.83, 1.64, 7.46], [-1.41, 0.82, 9.63], [-2.82, 0.0, 10.69], [-2.82, 1.63, 11.77], [-1.41, 0.82, 13.86], [-2.81, 1.62, 15.94], [-2.8, 0.0, 17.08], [-1.32, 0.82, 18.08], [-4.24, 4.08, 7.46], [-2.82, 3.26, 9.63], [-4.24, 2.45, 10.69], [-4.24, 4.08, 11.77], [-2.83, 3.26, 13.86], [-4.24, 4.12, 15.96], [-4.26, 2.48, 16.95], [-2.86, 3.18, 18.08], [-5.65, -3.26, 7.46], [-5.65, 3.26, 9.63], [-5.65, -4.89, 10.69], [-5.65, -3.26, 11.77], [-5.64, 3.28, 13.85], [-5.64, -3.25, 15.94], [-1.43, 7.3, 16.95], [-5.7, 3.26, 18.0], [-1.42, 4.08, 7.46], [-5.65, -1.63, 9.63], [-1.41, 2.45, 10.69], [-1.41, 4.08, 11.77], [-5.64, -1.62, 13.86], [-1.42, 4.08, 15.94], [-1.41, 2.45, 16.98], [-5.7, -1.55, 18.08], [-1.42, -0.81, 7.46], [-1.41, 5.71, 9.63], [-2.82, 4.9, 10.69], [-1.41, -0.81, 11.77], [-1.43, 5.71, 13.85], [-1.45, -0.84, 15.96], [-2.84, 4.87, 17.08], [-1.38, 5.67, 18.0], [-2.12, 0.4, 30.93], [-2.83, -1.64, 30.14], [-2.12, 6.11, 29.39], [-2.83, -1.63, 27.85], [-2.12, 6.11, 27.02], [-2.12, 0.4, 26.24], [-2.11, 6.11, 24.7], [-2.1, 0.44, 23.91], [-2.82, -1.63, 23.21], [-2.1, 0.44, 21.57], [-2.82, -1.63, 21.01], [-2.31, 6.2, 20.0], [-2.83, 4.07, 30.93], [-3.53, 2.03, 30.14], [-1.41, 2.44, 29.39], [-3.53, 2.03, 27.85], [-1.41, 2.44, 27.02], [-2.83, 4.07, 26.24], [-1.41, 2.45, 24.73], [-2.81, 4.05, 23.91], [-3.54, 2.03, 23.03], [-2.8, 4.05, 21.57], [-3.53, 2.01, 20.7], [-1.41, 2.45, 19.97], [-4.94, -2.04, 30.93], [-5.65, -4.08, 30.14], [-4.94, 3.66, 29.39], [-5.65, -4.08, 27.85], [-4.95, 3.66, 27.02], [-4.94, -2.04, 26.24], [-4.95, 3.67, 24.7], [-4.97, -2.03, 23.91], [-5.63, -4.08, 23.03], [-4.98, -2.04, 21.57], [-5.63, -4.06, 20.69], [-4.78, 3.8, 20.0], [-5.65, 1.63, 30.93], [-6.36, -0.41, 30.14], [-4.24, -0.0, 29.39], [-6.36, -0.41, 27.85], [-4.24, -0.0, 27.02], [-5.65, 1.63, 26.24], [-4.24, 0.01, 24.7], [-5.65, 1.63, 23.89], [-6.36, -0.39, 23.03], [-5.65, 1.64, 21.49], [-6.38, -0.39, 20.7], [-4.21, -0.2, 20.0]], "largest_force_eV_per_A": 0.05}, "run_times": ["structure search with the learned potential PET-MAD and D3 (104 atoms): 112 s on 16 vCPUs (AMD EPYC).", "r²SCAN+rVV10 relaxation of a slab in our DFT code, 3 runs (48 to 104 atoms): 69 to 317 s each on 16 vCPUs (AMD EPYC).", "r²SCAN+rVV10 single point of a slab in our DFT code, 3 runs (48 to 104 atoms): 28 to 268 s each on 16 vCPUs (AMD EPYC)."]}